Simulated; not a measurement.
{"formula": "ZrVAl", "space_group": "P4mm", "property": "relaxed structure and formation energy", "method": {"name": "r²SCAN", "program": "dft", "known_error": "On magnetic metals in our tests, it missed measured formation enthalpies by 0.08 eV per atom and volumes by 2% on average. Its competing phases and elements may have used any of our builds. Put on one zero, their energies agreed within 0.13 meV per atom in nine of ten, but about one magnetic run in fifty ended in another state."}, "notes": ["A learned potential took the relaxation's first steps, and DFT finished it. No distortion of lower symmetry was looked for, except any that an order of spins or orbitals brings, so the crystal may be unstable against one.", "The hull is built from a list of measured and predicted phases of these elements, in the same method. Most of those were relaxed by a learned potential and then loosely by DFT, which in a few left the potential's cell as it was.", "In our tests the cohesive energies of 22 transition metals missed by 0.4 eV per atom on average, and a compound carries its elements' errors in proportion.", "The states at the Fermi level are averaged over about 0.1 eV.", "A label such as Zr1 counts that element's sites, in the structure's order.", "The formation energy is relative to ω-Zr (lower in r²SCAN than its usual form), bcc V and fcc Al.", "r²SCAN can give a metal moments that are too large, or that the real one lacks, and can choose the wrong order."], "caution": "Some of these results are doubtful; see the notes after them.", "structure": {"cell": {"a": 3.158, "c": 10.449}, "sites": [["Zr", "1a", 0, 0, 0], ["Zr", "1a", 0, 0, 0.3747], ["V", "1a", 0, 0, 0.6621], ["V", "1b", 0.5, 0.5, 0.5462], ["Al", "1b", 0.5, 0.5, 0.1845], ["Al", "1b", 0.5, 0.5, 0.8089]], "relaxed_in": "r²SCAN", "before_relaxation": {"source": "a calculated one from the Alexandria database", "space_group": "P4mm", "cell": {"a": 3.133, "c": 10.66}, "sites": [["Zr", "1a", 0, 0, 0], ["Zr", "1a", 0, 0, 0.3762], ["V", "1a", 0, 0, 0.6627], ["V", "1b", 0.5, 0.5, 0.5522], ["Al", "1b", 0.5, 0.5, 0.1851], ["Al", "1b", 0.5, 0.5, 0.8113]]}}, "values": {"formation_energy_eV_per_atom": -0.277, "energy_above_hull_meV_per_atom": 115, "cohesive_energy_eV_per_atom": 4.93, "band_gap_eV": 0.0, "states_at_fermi_level_per_eV_per_atom": 0.6, "unenhanced_sommerfeld_coefficient_mJ_per_K2_per_mol_of_atoms": 1.4, "density_g_per_cm3": 5.39, "volume_Å3_per_atom": 17.37, "magnetic_order": "ferrimagnetic", "kind_of_order_is_decided_in_this_method": false, "net_moment_μB_per_formula_unit": 0.24, "dimensions_of_bonding": 3, "is_polar": true, "nearest_neighbours_Å": {"V–V": 2.54, "V–Al": 2.71, "Zr–V": 2.86, "Zr–Al": 2.95}, "neighbours": {"Zr1": "8 Al (4 at 2.95 and 4 at 3.00 Å), 4 Zr at 3.16 Å and 1 V at 3.53 Å", "Zr2": "5 V (4 at 2.86 and 1 at 3.00 Å), 4 Al at 2.99 Å and 4 Zr at 3.16 Å", "V1": "8 V (4 at 2.54 and 4 at 3.16 Å), 4 Al at 2.71 Å and 2 Zr at 3.00 and 3.53 Å", "V2": "8 V (4 at 2.54 and 4 at 3.16 Å), 1 Al at 2.75 Å and 4 Zr at 2.86 Å", "Al1": "8 Zr (4 at 2.95 and 4 at 2.99 Å) and 4 Al at 3.16 Å [cuboctahedron]", "Al2": "5 V (4 at 2.71 and 1 at 2.75 Å), 4 Zr at 3.00 Å and 4 Al at 3.16 Å"}, "lowest_mixture_of_other_formulas": [{"formula": "Zr4Al3", "space_group": "P6/mmm", "share_of_atoms": 0.583, "formation_energy_eV_per_atom": -0.512, "structure_is_from": "the Materials Project"}, {"formula": "V3Al", "space_group": "Fm-3m", "share_of_atoms": 0.333, "formation_energy_eV_per_atom": -0.278, "structure_is_from": "our own calculations"}, {"formula": "V", "share_of_atoms": 0.083}], "energy_above_that_mixture_meV_per_atom": 115}, "notes_on_the_results": {"notes": ["Another order lies about as low in the rougher runs, and the net moment is small, so the kind of order isn't decided.", "Another structure of this formula, one from the Materials Project in space group Amm2, lies 54 meV per atom below the crystal. That structure has a formation energy of −0.330 eV per atom and 17.6 Å³ per atom, and is listed with 12 atoms in its primitive cell. On its own mesh of k-points, that structure's gap is zero in r²SCAN."]}, "run_times": {"relaxation_and_ground_state": ["The learned potential PET-OMat, first guess at the structure, which DFT may not use (6 atoms): 8 s on 4 vCPUs (AMD EPYC).", "r²SCAN single point (6 atoms, 100 k-points, spin-polarised): 16 s on 4 vCPUs (AMD EPYC).", "r²SCAN single point (12 atoms, 192 k-points, spin-polarised, light settings): 53 s on 16 vCPUs (AMD EPYC).", "r²SCAN relaxation, 2 runs (spin-polarised, 6 steps): 8 s (6 atoms, 392 k-points) and 40 s (12 atoms, 196 k-points) on 16 vCPUs.", "r²SCAN relaxation (6 atoms, 392 k-points, 6 steps): 11 s on 4 vCPUs (AMD EPYC).", "r²SCAN single point, 9 runs: from 4 s (6 atoms, 324 k-points, light settings) to 32 s (12 atoms, 192 k-points, spin-polarised, light settings) on 4 vCPUs (AMD EPYC), summing to 1.8 min.", "r²SCAN single point, 3 runs (spin-polarised): from 9 s (24 atoms, 96 k-points, light settings) to 15 s (12 atoms, 432 k-points) on 16 vCPUs (AMD EPYC), summing to 38 s.", "r²SCAN single point with band energies (6 atoms, 864 k-points, bands at 207 k-points, spin-polarised): 10 s on 16 vCPUs (Intel Xeon).", "Together these used 49 vCPU-minutes."]}}